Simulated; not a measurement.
{"formula": "Ba3Cu2HgO6", "space_group": "P4/mmm", "property": "magnetic ordering temperature, exchange couplings and magnons", "method": {"name": "r²SCAN linear response, with a classical Monte Carlo", "program": "The DFT code and UppASD 6.0.2"}, "notes": ["The spins are turned slightly, with all the electrons free to relax, and the energy is mapped on E = −Σ J e·e over pairs of unit vectors, so a positive J favours parallel spins.", "The response leaves out the U with which the crystal was relaxed.", "The Curie–Weiss temperature is much rougher than an ordering temperature, and can have the wrong sign where couplings compete.", "A coupling's neighbours are the number of such pairs that an atom of its first site has, on average.", "With the same couplings, quantum spins S would have mean-field and Curie–Weiss temperatures (S + 1)/S times as large as these classical ones.", "The values leave out spin–orbit coupling.", "The remaining notes are on the crystal's structure and ground state.", "In our tests on ten oxides and oxychlorides of divalent Cu, the gap in r²SCAN with a U missed measured ones by 0.4 eV on average, and was from 1.0 too narrow to 0.4 too wide.", "r²SCAN+U can choose the wrong magnetic order, or give one to a crystal that really has none."], "caution": "Some of these results are doubtful; see the notes after them.", "structure": {"cell": {"a": 3.94, "c": 13.32}, "sites": [["Ba", "1a", 0, 0, 0], ["Ba", "2g", 0, 0, 0.2832], ["Cu", "2h", 0.5, 0.5, 0.146], ["Hg", "1d", 0.5, 0.5, 0.5], ["O", "2h", 0.5, 0.5, 0.3518], ["O", "4i", 0, 0.5, 0.1447]], "relaxed_in": "r²SCAN+U (U = 3 eV on Cu)", "starting_structure": "a calculated one from the Alexandria database"}, "values": {"neel_temperature_K": 172, "mean_field_temperature_K": 353, "curie_weiss_temperature_K": -332, "model_keeps_the_order": true, "magnon_bandwidth_meV": 502, "fastest_magnon_speed_km_per_s": 140, "slowest_magnon_speed_km_per_s": 13, "mean_spins_with_what_they_induce_μB": {"Cu": 0.6}, "chief_couplings": [{"pair": "Cu–Cu", "distance_Å": 3.89, "neighbours": 1, "spins": "opposed", "J_meV": -0.5}, {"pair": "Cu–Cu", "distance_Å": 3.94, "neighbours": 4, "spins": "opposed", "J_meV": -19.2}, {"pair": "Cu–Cu", "distance_Å": 5.57, "neighbours": 4, "spins": "parallel", "J_meV": 7.8}, {"pair": "Cu–Cu", "distance_Å": 7.88, "neighbours": 4, "spins": "parallel", "J_meV": -8.9}, {"pair": "Cu–Cu", "distance_Å": 8.81, "neighbours": 8, "spins": "opposed", "J_meV": -1.6}, {"pair": "Cu–Cu", "distance_Å": 9.43, "neighbours": 1, "spins": "opposed", "J_meV": -0.04}, {"pair": "Cu–Cu", "distance_Å": 11.14, "neighbours": 4, "spins": "parallel", "J_meV": 4.3}]}, "ground_state": {"method": "r²SCAN+U", "program": "dft", "energy_above_hull_meV_per_atom": 20, "magnetic_order": "antiferromagnetic"}, "notes_on_the_results": {"notes": ["In this calculation it is an insulator, with a gap of 0.31 eV. That is judged on a k-mesh, between whose points so narrow a gap may close.", "All of one atom's couplings add up to: Cu +91.3 meV. In such a sum each counts as positive where it favours this order. The model fades them out between 7 and 14 Å, and each sum is of the faded ones, though the chief couplings are given whole. In the model, parallel spins lie 89 meV per spin above this order, with the structure held.", "In the model this order is stable against every small turn, so no spiral, canting or other order lies lower.", "In one direction its order has next to no stiffness, since its layers or chains are hardly coupled or since couplings cancel, and a lone layer or chain of such spins never quite orders. So the Monte Carlo's figure is only an estimate: the temperature at which the order spreads across the finite sample that was simulated, or across one of its layers. Whether and where the real crystal orders would depend on its anisotropy and on quantum fluctuations, which are left out.", "The magnons are from linear spin-wave theory without anisotropy. The highest magnons lie above this calculation's gap of about 0.31 eV, though the theory assumes that they lie far below the electrons' own excitations. So their bandwidth may be far too high.", "The response is on a k-mesh of 72 points, with a smearing of 0.05 eV.", "On Cu, r²SCAN's magnons are probably too high, as Sr₂CuO₂Cl₂'s are by nearly half."]}, "run_times": {"this_property": ["r²SCAN single point (24 atoms, 36 k-points, spin-polarised, light settings): 1.8 min on 4 vCPUs (Intel Xeon).", "r²SCAN single point with exchange couplings (24 atoms, 72 k-points, spin-polarised): 1.7 min on 16 vCPUs (Intel Xeon).", "UppASD, classical Heisenberg Monte Carlo temperature scan with the model's ground state and spin waves (4 spins and 208 couplings per cell, supercells of some thousands of spins): 6.4 min on 2 vCPUs (AMD EPYC).", "Together these used 48 vCPU-minutes."]}}